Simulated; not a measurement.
{"formula": "CaAg2P2", "space_group": "I4/mmm", "property": "electric field gradients and quadrupole couplings", "method": {"name": "r²SCAN", "program": "dft", "known_error": "In our tests on 74 crystals, 83 quadrupole couplings of various elements lay typically 10% from the measured ones, and within 25% four times in five, though small ones can be far off."}, "notes": ["The gradients are for atoms at rest. Vzz is the tensor's principal value of largest size. A coupling is the size of eQVzz/h, for the isotope's tabulated quadrupole moment Q (Stone, IAEA, INDC(NDS)-0833, 2021)."], "caution": "Some of these results are doubtful; see the notes after them.", "values": {"sites": {"Ca": {"Vzz_1e21_V_per_m2": 0.06, "asymmetry": 0.0, "Vzz_axis": "along c", "isotope": "43Ca", "quadrupole_coupling_size_MHz": 0.061, "highest_NQR_line_MHz": 0.013}, "Ag": {"Vzz_1e21_V_per_m2": -2.11, "asymmetry": 0.0}, "P": {"Vzz_1e21_V_per_m2": 9.12, "asymmetry": 0.0}}}, "structure": {"cell": {"a": 4.171, "c": 10.971}, "sites": [["Ca", "2a", 0, 0, 0], ["Ag", "4d", 0, 0.5, 0.25], ["P", "4e", 0, 0, 0.3973]], "relaxed_in": "r²SCAN", "starting_structure": "a calculated one from the Alexandria database"}, "ground_state": {"method": "r²SCAN", "program": "dft", "energy_above_hull_meV_per_atom": 123, "magnetic_order": "none"}, "notes_on_the_results": {"notes": ["At Ag and P, a coarser mesh of k-points may change the gradient by up to a quarter, or by 0.04 × 10²¹ V/m² where it is small."]}, "run_times": {"this_property": ["r²SCAN single point with electric field gradients, 2 runs (5 atoms): 13 s (1,944 k-points) and 30 s (4,000 k-points) on 4 vCPUs."]}}